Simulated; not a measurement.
{"formula": "LaFeSi", "space_group": "P4/nmm", "property": "magnetocrystalline anisotropy and orbital moments", "method": {"name": "r²SCAN with spin–orbit coupling, in the projected form, by second variation, summed by tetrahedra", "program": "dft", "known_error": "On 20 ferromagnetic metals in our tests, given their measured structures and orders, it had the measured easy direction for 16 and the anisotropy constant within a factor of two for 10, but another order can reverse its sign. r²SCAN has no unique form for spins that can tilt. On 60 random magnets with small cells, in the DFT code but with smearing, older PAW data and coarser k-meshes, the spin–orbit part in its multicollinear form, which we trust less, differed from the projected form's by a median of 21%, and had the other sign for 6. In the projected form, second variation came within 10% of self-consistent runs for 56 of the 58 of those that had both."}, "notes": ["These values belong to the calculated collinear order, which may well not be the real one, and another order would have others.", "In the calculated order, spins are opposed in half of the Fe–Fe pairs at 2.96 Å and in all at 4.19 Å. The real crystal's pattern can be another.", "The anisotropy is for 0 K, and includes the dipolar energy. We haven't tested the orbital moments against measurements.", "The remaining notes are on the crystal's structure and ground state.", "r²SCAN puts the magnetic metals Cr, Fe and Co too low in energy beside many of their compounds, so one that has been made can seem unstable, most of all where that element is among its competing phases.", "r²SCAN can give a metal moments that are too large, or that the real one lacks, and can choose the wrong order."], "caution": "The crystal's structure or ground state is in some doubt; see the notes after the results.", "structure": {"origin_choice": 2, "cell": {"a": 4.193, "c": 7.052}, "sites": [["La", "2c", 0.25, 0.25, 0.3192], ["Fe", "2a", 0.75, 0.25, 0], ["Si", "2c", 0.25, 0.25, 0.8273]], "relaxed_in": "r²SCAN", "starting_structure": "a calculated one from the Materials Project"}, "values": {"anisotropy_constant_MJ_per_m3": 0.16, "anisotropy_energy_meV_per_magnetic_atom": 0.061, "easy_axis": "[110]", "hard_axis": "[1 −1 0]", "direction_is_clear_of_the_k_point_error": true, "orbital_moments_μB": {"spins along [110]": {"Fe": 0.072}, "spins along c": {"Fe": 0.06}}}, "ground_state": {"method": "r²SCAN", "program": "dft", "energy_above_hull_meV_per_atom": 62, "magnetic_order": "antiferromagnetic"}, "notes_on_the_results": {"notes": ["Spin–orbit coupling is added to the collinear state by second variation. In r²SCAN the spin moments within atomic spheres are Fe ±2.42 μB.", "The easiest direction is [110]. Spins along c cost 0.061 meV per magnetic atom more, and along [1 −1 0], the hardest, 0.160. The barrier between the first two is K = 0.158 MJ/m³, to within about 0.051 from the k-points and how they are summed. The order has less symmetry than the crystal, and these directions are for one of its domains.", "In meV per magnetic atom, the energy along c less that along [110] is made of +0.063 from spin–orbit coupling in second variation with smearing, +0.039 from removing the smearing and −0.041 from the dipolar fields between the atoms (without a sample's shape). Half the change in each element's spin–orbit energy is La +0.005, Fe +0.063, Si −0.007. That splits what two elements cause together equally between them, and would add up to the first part if second order were exact. The shares leave out what removing the smearing adds, so they are at best a rough guide to which element causes the anisotropy.", "Orbital moments are means over a site's atoms, projected on orthogonalised (Löwdin) atomic orbitals, in second variation, and positive where parallel to the atom's spin.", "The dipolar part is summed over the spin density of the run without spin–orbit coupling. It leaves out each atom's field on itself, taking an atom to be all the points that lie nearest to it. With touching spheres as the atoms, it would be −0.038 meV per magnetic atom, in place of −0.041.", "In its projected form, r²SCAN sees the spin density only along the direction that is being tested, so a tilt of the spins away from that direction has no exchange field.", "The finest k-mesh has 1,536 points. The directions' energies are summed on it by tetrahedra, which have no smearing but converge more slowly with the k-mesh. The density, the spin and orbital moments and the elements' shares have a Gaussian smearing of 0.1 eV. The PAW data and the cutoff, of 561 eV, are the defaults of the DFT code.", "The remaining notes are on the crystal's structure and ground state.", "In its magnetic order, a distortion strains the crystal by up to 0.8%, which is averaged out in the structure that is given."]}, "run_times": {"this_property": ["r²SCAN single point (12 atoms, 192 k-points, spin-polarised): 35 s on 4 vCPUs (Intel Xeon).", "NumPy and SciPy, dipolar sum over the spin density: 6 s on 4 vCPUs (Intel Xeon).", "r²SCAN single point with force-theorem magnetic anisotropy, continued from the converged state (12 atoms, 192 k-points, 1,536-point k-mesh for the non-self-consistent bands, spin-polarised): 7.1 min on 4 vCPUs (Intel Xeon).", "Together these used 31 vCPU-minutes."]}}